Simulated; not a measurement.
{"formula": "Na3MnCr2S6", "space_group": "C2/m", "property": "orbital make-up of the electronic states", "method": {"name": "r²SCAN, with Löwdin's projections of the states", "program": "our DFT code", "known_error": "In our tests on 61 crystals, our DFT code and VASP agreed within 0.05 eV on a centre and 1 point on a share nine times in ten, but another choice of orbitals often changes a share by 10 to 60% of itself, and typically moves a centre by 0.1 eV, or by 0.3 for an early metal's d and 0.7 for a metal's p."}, "notes": ["Our DFT code projects the states on free atoms' orbitals, made orthogonal by Löwdin's method, and our own script averages over energy, so counts and shares are approximate.", "A shell's centre is the mean energy of the middle 80% of its filled states, over all its element's atoms, and its marks are the means around their 10% and 90% points. Its count includes its share of the bonds, so a formally empty shell has one too.", "Energies are from the valence-band top, and states are counted down to −12 eV, or −17 for Cr 3d and S 3p. A shell may have gaps between its marks, so its centre is a mean and needn't be a level. Weight in a distant band can pull a mark far out, and the centre too.", "The shares of the highest filled and the lowest empty state are means over any states that are degenerate with them. Those within 0.3 eV can differ, since a flatter band nearby can outweigh that state.", "The rest of the states lies in shells that aren't named, such as most elements' outer s, or in no orbital, as between the atoms. Most metals' empty p shells aren't projected on, so their neighbours' counts and shares take in part of that weight.", "The remaining notes are on the crystal's structure and ground state.", "r²SCAN can choose the wrong magnetic order, or give one to a crystal that really has none."], "caution": "The crystal's structure or ground state is in some doubt; see the notes after the results.", "values": {"filled_shells": {"Mn 3d": {"electrons_per_atom": 5.2, "centre_eV": -3.59, "lower_mark_eV": -5.0, "upper_mark_eV": -1.8}, "Cr 3d": {"electrons_per_atom": 4.6, "centre_eV": -2.61, "lower_mark_eV": -5.6, "upper_mark_eV": -1.2}, "S 3p": {"electrons_per_atom": 4.9, "centre_eV": -3.23, "lower_mark_eV": -5.0, "upper_mark_eV": -1.4}}, "shares_within_0.3_eV_of_the_valence_band_top_percent": {"S 3p": 62, "Mn 3d": 24, "Cr 3d": 8, "the rest": 6}, "shares_within_0.3_eV_of_the_conduction_band_bottom_percent": {"S 3p": 54, "Mn 3d": 31, "Cr 3d": 7, "the rest": 9}, "shares_of_the_highest_filled_state_percent": {"S 3p": 67, "Mn 3d": 22, "Cr 3d": 7, "the rest": 4}, "shares_of_the_lowest_empty_state_percent": {"S 3p": 46, "Mn 3d": 31, "Cr 3d": 9, "the rest": 13}, "other_spins_edge_below_the_valence_band_top_eV": 0.78, "other_spins_edge_above_the_conduction_band_bottom_eV": 1.09, "top_and_bottom_have_opposite_spins": false}, "structure": {"cell": {"a": 6.291, "b": 10.663, "c": 6.827, "beta": 108.58}, "sites": [["Na", "2a", 0, 0, 0], ["Na", "4g", 0, 0.3352, 0], ["Mn", "2d", 0, 0.5, 0.5], ["Cr", "4h", 0, 0.1651, 0.5], ["S", "4i", 0.2215, 0, 0.7127], ["S", "8j", 0.2337, 0.334, 0.6965]], "relaxed_in": "r²SCAN", "starting_structure": "a calculated one from the Alexandria database"}, "ground_state": {"method": "r²SCAN", "program": "our DFT code", "energy_above_hull_meV_per_atom": 18, "magnetic_order": "ferromagnetic", "kind_of_order_is_decided_in_this_method": false}, "notes_on_the_results": {"notes": ["The remaining notes are on the crystal's structure and ground state.", "The magnetic order is undecided, since the lowest states are too close to rank with confidence.", "The gap depends on the order: in r²SCAN and on the same k-points, another state, with opposed spins and no net moment, has a gap that is 0.23 eV wider.", "Calculated moments can open a gap as narrow as this crystal's in one that is really a metal, as r²SCAN's do in TaSe₂, though a real gap may also be wider."]}, "run_times": {"this_property": ["Our DFT code, r²SCAN single point with density of states (12 atoms, 180 k-points, 1,089-point k-mesh for the density of states, spin-polarised): 38 s on 16 vCPUs (AMD EPYC)."]}}